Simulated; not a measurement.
{"material": "amorphous SiO₂/largely crystalline HfO₂ with an oxide layer of 50% Eu and 50% Rb", "family": "dipole layers between amorphous silica and largely crystalline hafnia", "design": {"dopant": "Eu", "codopant": "Rb", "share": 50}, "added_cations_1e14_per_cm2": {"Eu": 3.63, "Rb": 3.63}, "method": "Learned potentials made this structure. NEP89 quenched the two films, and PET-MAD relaxed them, and then, with every mass set to 25 u, melted the middle of the stack at 5000 K, held it at 3200 K for 4.5 ps, cooled it to 1400 K in 9 ps and then to 100 K, and relaxed it. r²SCAN in VASP at 420 eV (PAW, Γ point, dipole correction) then relaxed it for up to 12 steps, towards 0.12 eV/Å. Atoms tagged 0 stayed where the potentials put them, and those tagged 2 moved as one body. A threshold shift is the vacuum step of a blank, which is the same stack with a layer of HfO₂, less this stack's. The learned potential is poor for open 4f shells, so it melted Y in place of Eu, and only the DFT relaxation tells the two apart. There Eu is trivalent, with its 4f electrons held in the core, so their levels are left out of the gap. Our DFT code has no PAW file of Eu, Gd or Yb with 4f in the core, so VASP calculated these cells. The undoped ones are our DFT code's.", "check_against_measurements": "This method missed its check: for six elements, differences between mean shifts were 0.32 V off, where 0.25 was allowed and predicting no change gives 0.44. That supports a large change's direction, and not its size. The other quantities are unchecked. No measured shift was compared for Eu. No measured shift was compared for Rb.", "limits": "There is no silicon channel, gate metal or fixed charge, and the layer was put at the interface by hand. The potentials have no explicit long-range electrostatics. PET-MAD's energies favour large dipoles more than r²SCAN's do, so it probably exaggerates differences between layers. The slab's free faces can set its gap. The melt's height is fixed by an assumed volume for each oxide, which the added thickness mostly repeats.", "note": "This is one small glass. Its step scatters from glass to glass by 0.6 to 1.2 V, depending on the layer, so only the mean of many is a prediction. A state's shares are of its weight inside VASP's PAW spheres, and another division would give other shares.", "zero_of_the_shifts": "The blank only adds HfO₂ to HfO₂, which should shift nothing, yet its vacuum step lies 0.26 ± 0.05 V from that of the stack with no layer, for an unknown cause. So the zero of these shifts is unsure by about that much, and those from the blank were mostly more negative than the measured ones.", "threshold_shift_of_all_cells_V": {"mean": -1.35, "standard_error": 0.097, "cells": 124, "mean_from_the_stack_with_no_layer": -1.085}, "r2SCAN": {"vacuum_step_hafnia_less_silica_eV": 1.932, "slab_gap_eV": 2.581, "highest_filled_state_shares": {"Si": 0.0, "O": 0.94, "Hf": 0.06, "Rb": 0.0, "Eu": 0.0}, "lowest_empty_state_shares": {"Si": 0.38, "O": 0.54, "Hf": 0.0, "Rb": 0.03, "Eu": 0.05}, "threshold_shift_V": -3.773, "largest_force_left_eV_per_angstrom": 0.317, "dopants": {"Eu": {"effective_coordination_number": 5.31, "oxygen_bond_angstrom": 2.311, "share_of_its_oxygens_on_Si": 0.76, "share_of_its_oxygens_on_Hf": 0.29}, "Rb": {"effective_coordination_number": 6.23, "oxygen_bond_angstrom": 2.962, "share_of_its_oxygens_on_Si": 0.67, "share_of_its_oxygens_on_Hf": 0.44}}, "Si_O_Si_bridges": 40, "oxygens_on_one_Si": 16, "O_O_bonds": 0}, "structure_from_the_learned_potentials": {"cell_angstrom": [10.5, 10.5, 30.0], "elements": "Si O O O O Si Si O O O Si O Si O O Si Si O Si Si O O O O O O O Si O O Si O O O O O O O Si O Si Si O O Si O Si O O O O Si O O O O Si O O O Si O O Si O O Si O O Si Si Si O O O O Hf O O Hf Hf O O O O O Hf O O O O O Hf O O O Hf O O O O O O Hf O O Hf Hf Hf O O O O O Hf O O Hf Hf Hf O O Hf O O Hf O O O O Hf Hf O O Hf O Hf O Hf Hf O Hf Hf O O O O Rb O O Eu Rb Rb O O Rb Eu Eu O Eu", "tags": "1111101001001000110101010100110100111100100110101001001000011110010110111121112112111211121211222122111121221212211111122222212121221122221222221111111111111111", "positions_angstrom": [[8.784, 0.981, 17.547], [4.806, 7.582, 12.221], [0.658, 6.727, 14.194], [2.514, 8.367, 13.267], [8.761, 1.24, 15.976], [1.683, 9.349, 6.207], [9.122, 7.042, 9.866], [3.358, 4.165, 8.802], [4.925, 0.256, 5.964], [8.598, 8.432, 10.398], [9.61, 0.079, 6.391], [5.833, 0.377, 8.431], [3.372, 1.529, 11.799], [0.012, 7.313, 9.083], [5.95, 8.423, 5.635], [5.747, 9.278, 8.701], [8.092, 2.843, 10.216], [0.074, 2.683, 14.44], [7.364, 8.308, 6.479], [6.602, 1.657, 12.594], [2.105, 6.207, 8.05], [7.886, 5.305, 12.899], [8.967, 1.576, 6.213], [9.98, 1.651, 18.487], [4.511, 8.769, 7.755], [5.746, 8.924, 10.255], [7.072, 8.589, 8.062], [4.584, 9.181, 6.161], [9.55, 3.538, 10.341], [2.73, 0.079, 12.099], [1.116, 0.447, 8.512], [2.372, 2.543, 12.662], [8.209, 4.13, 6.903], [3.106, 8.949, 5.483], [6.712, 6.49, 10.843], [6.988, 3.99, 10.532], [7.067, 0.345, 13.394], [7.632, 1.581, 11.171], [8.014, 2.541, 7.135], [8.266, 6.064, 8.803], [6.213, 7.92, 11.474], [0.682, 6.831, 7.678], [0.907, 7.991, 6.6], [10.364, 1.479, 12.243], [4.102, 6.151, 12.049], [1.533, 2.036, 8.497], [0.722, 2.665, 12.962], [8.243, 2.182, 8.707], [1.333, 4.958, 10.133], [2.145, 10.183, 7.518], [6.48, 2.259, 6.727], [1.694, 9.732, 13.078], [10.131, 0.107, 7.948], [10.202, 5.732, 7.022], [4.958, 1.627, 12.285], [7.892, 6.78, 6.31], [8.597, 5.654, 7.254], [3.987, 2.076, 7.537], [8.492, 9.428, 6.071], [9.65, 6.094, 11.112], [10.496, 4.691, 10.987], [3.625, 6.208, 10.437], [7.011, 2.936, 13.439], [5.31, 1.259, 7.168], [0.48, 10.253, 5.512], [3.448, 1.968, 10.211], [3.064, 2.584, 8.735], [1.043, 10.393, 9.978], [2.995, 5.872, 13.182], [2.675, 5.5, 9.37], [2.22, 7.027, 14.122], [6.784, 5.09, 11.769], [5.941, 7.402, 15.195], [6.903, 5.364, 20.859], [1.95, 9.277, 22.703], [8.006, 0.176, 20.503], [6.682, 9.205, 14.57], [7.426, 1.672, 18.153], [8.948, 9.277, 22.701], [4.254, 8.254, 16.716], [1.512, 6.428, 19.928], [3.7, 8.951, 24.515], [1.879, 4.347, 19.029], [8.602, 8.961, 14.868], [0.417, 2.886, 20.579], [1.946, 1.304, 22.501], [10.44, 3.863, 18.572], [0.09, 5.45, 20.986], [3.747, 4.572, 20.904], [5.449, 4.025, 22.701], [6.662, 4.324, 16.173], [8.95, 4.029, 22.705], [9.334, 9.328, 19.808], [5.354, 9.762, 15.987], [3.699, 1.258, 24.456], [0.198, 6.51, 24.466], [3.701, 10.39, 22.985], [0.138, 9.304, 12.548], [7.199, 6.509, 24.461], [1.95, 4.029, 22.7], [0.173, 0.14, 20.76], [8.66, 3.679, 19.686], [5.396, 4.068, 18.72], [7.227, 3.678, 18.072], [0.202, 3.699, 24.515], [7.651, 5.722, 18.338], [5.449, 7.805, 24.091], [0.198, 10.392, 22.986], [6.959, 6.26, 16.497], [7.198, 3.699, 24.517], [2.654, 1.503, 19.404], [0.198, 8.953, 24.514], [8.947, 1.305, 22.505], [10.355, 5.906, 18.637], [5.096, 5.673, 19.788], [8.585, 6.118, 15.347], [8.97, 9.884, 17.922], [9.253, 1.808, 20.531], [8.695, 5.938, 20.191], [8.948, 7.805, 24.092], [8.95, 6.556, 22.507], [3.7, 6.509, 24.463], [5.448, 2.553, 24.091], [5.447, 1.304, 22.505], [0.199, 1.259, 24.458], [2.388, 3.053, 20.529], [7.197, 8.95, 24.516], [3.104, 9.279, 17.997], [5.447, 6.552, 22.508], [5.38, 7.007, 17.813], [8.949, 2.554, 24.091], [1.948, 7.806, 24.095], [0.786, 8.335, 19.675], [8.222, 7.802, 20.034], [0.199, 5.144, 22.992], [5.45, 9.275, 22.699], [3.7, 5.143, 22.99], [7.2, 1.258, 24.462], [2.233, 10.053, 19.653], [7.2, 5.141, 22.989], [1.948, 6.556, 22.51], [1.949, 2.554, 24.087], [7.2, 10.392, 22.988], [3.699, 3.7, 24.515], [1.362, 10.48, 14.46], [3.595, 9.954, 20.912], [3.405, 6.785, 19.622], [5.606, 5.656, 8.25], [5.197, 4.944, 12.211], [9.2, 3.788, 17.02], [9.775, 0.426, 14.308], [5.621, 10.464, 19.209], [0.234, 7.881, 16.717], [2.928, 7.203, 15.581], [7.178, 8.338, 12.677], [4.32, 3.541, 14.724], [8.576, 3.874, 14.858], [9.677, 10.308, 10.893], [0.37, 4.185, 12.446], [9.153, 7.176, 13.487]]}, "structure_after_r2SCAN": {"cell_angstrom": [10.5, 10.5, 30.0], "elements": "Si O O O O Si Si O O O Si O Si O O Si Si O Si Si O O O O O O O Si O O Si O O O O O O O Si O Si Si O O Si O Si O O O O Si O O O O Si O O O Si O O Si O O Si O O Si Si Si O O O O Hf O O Hf Hf O O O O O Hf O O O O O Hf O O O Hf O O O O O O Hf O O Hf Hf Hf O O O O O Hf O O Hf Hf Hf O O Hf O O Hf O O O O Hf Hf O O Hf O Hf O Hf Hf O Hf Hf O O O O Rb O O Eu Rb Rb O O Rb Eu Eu O Eu", "tags": "1111101001001000110101010100110100111100100110101001001000011110010110111121112112111211121211222122111121221212211111122222212121221122221222221111111111111111", "positions_angstrom": [[8.763, 1.114, 17.489], [4.85, 7.541, 12.222], [0.731, 6.696, 14.22], [2.542, 8.302, 13.141], [8.753, 1.456, 15.916], [1.683, 9.349, 6.207], [9.124, 7.021, 9.883], [3.358, 4.165, 8.802], [4.925, 0.256, 5.964], [8.596, 8.407, 10.413], [9.61, 0.079, 6.391], [5.833, 0.377, 8.431], [3.435, 1.523, 11.771], [0.012, 7.313, 9.083], [5.95, 8.423, 5.635], [5.747, 9.278, 8.701], [8.131, 2.848, 10.211], [0.32, 2.724, 14.517], [7.364, 8.308, 6.479], [6.644, 1.711, 12.547], [2.105, 6.207, 8.05], [7.961, 5.377, 12.941], [8.967, 1.576, 6.213], [9.973, 1.725, 18.441], [4.511, 8.769, 7.755], [5.754, 8.879, 10.241], [7.072, 8.589, 8.062], [4.584, 9.181, 6.161], [9.604, 3.506, 10.331], [2.789, 0.073, 12.054], [1.116, 0.447, 8.512], [2.464, 2.564, 12.617], [8.209, 4.13, 6.903], [3.106, 8.949, 5.483], [6.777, 6.452, 10.925], [7.052, 4.004, 10.532], [7.16, 0.496, 13.45], [7.67, 1.564, 11.131], [8.014, 2.541, 7.135], [8.266, 6.064, 8.803], [6.254, 7.904, 11.487], [0.682, 6.831, 7.678], [0.907, 7.991, 6.6], [10.436, 1.532, 12.308], [4.137, 6.116, 12.054], [1.533, 2.036, 8.497], [0.843, 2.703, 13.0], [8.243, 2.182, 8.707], [1.338, 4.937, 10.113], [2.145, 10.183, 7.518], [6.48, 2.259, 6.727], [1.782, 9.706, 13.043], [10.131, 0.107, 7.948], [10.202, 5.732, 7.022], [5.023, 1.579, 12.211], [7.892, 6.78, 6.31], [8.597, 5.654, 7.254], [3.987, 2.076, 7.537], [8.492, 9.428, 6.071], [9.678, 6.065, 11.095], [10.524, 4.672, 10.996], [3.63, 6.191, 10.443], [7.003, 3.132, 13.18], [5.31, 1.259, 7.168], [0.48, 10.253, 5.512], [3.481, 1.952, 10.18], [3.064, 2.584, 8.735], [1.042, 10.401, 9.978], [3.035, 5.835, 13.186], [2.675, 5.5, 9.37], [2.286, 7.016, 14.1], [6.83, 5.003, 11.875], [6.032, 7.506, 15.145], [6.993, 5.407, 20.774], [2.005, 9.248, 22.599], [8.101, 0.234, 20.341], [6.749, 9.298, 14.574], [7.393, 1.79, 18.073], [9.003, 9.248, 22.598], [4.331, 8.35, 16.652], [1.597, 6.483, 19.928], [3.755, 8.922, 24.412], [1.96, 4.39, 18.999], [8.666, 9.054, 14.866], [0.495, 2.898, 20.496], [2.001, 1.275, 22.398], [10.513, 3.95, 18.594], [0.149, 5.413, 20.89], [3.8, 4.613, 20.835], [5.504, 3.996, 22.598], [6.729, 4.394, 16.174], [9.005, 4.0, 22.601], [9.422, 9.423, 19.649], [5.413, 9.877, 15.92], [3.754, 1.229, 24.352], [0.253, 6.481, 24.362], [3.756, 10.361, 22.881], [0.205, 9.326, 12.554], [7.254, 6.48, 24.357], [2.005, 4.0, 22.596], [0.237, 0.165, 20.662], [8.713, 3.742, 19.666], [5.447, 4.233, 18.678], [7.278, 3.796, 18.112], [0.257, 3.67, 24.411], [7.746, 5.825, 18.281], [5.504, 7.776, 23.988], [0.253, 10.363, 22.882], [6.988, 6.332, 16.493], [7.253, 3.67, 24.413], [2.684, 1.537, 19.311], [0.253, 8.924, 24.411], [9.002, 1.276, 22.401], [10.435, 5.981, 18.611], [5.132, 5.768, 19.833], [8.645, 6.204, 15.389], [8.969, 9.995, 17.762], [9.313, 1.871, 20.487], [8.777, 6.024, 20.147], [9.003, 7.776, 23.988], [9.005, 6.527, 22.404], [3.755, 6.48, 24.36], [5.503, 2.524, 23.987], [5.502, 1.275, 22.401], [0.254, 1.23, 24.354], [2.452, 3.065, 20.46], [7.252, 8.921, 24.412], [3.164, 9.333, 17.907], [5.502, 6.523, 22.404], [5.467, 7.157, 17.758], [9.004, 2.525, 23.987], [2.003, 7.777, 23.991], [0.876, 8.38, 19.593], [8.36, 7.891, 19.965], [0.254, 5.115, 22.888], [5.505, 9.246, 22.595], [3.755, 5.114, 22.886], [7.255, 1.229, 24.358], [2.296, 10.086, 19.58], [7.255, 5.112, 22.886], [2.003, 6.527, 22.407], [2.004, 2.525, 23.983], [7.255, 10.363, 22.884], [3.754, 3.671, 24.411], [1.533, 10.414, 14.46], [3.667, 9.975, 20.811], [3.469, 6.866, 19.579], [5.653, 5.602, 8.417], [5.216, 4.905, 12.201], [9.265, 3.877, 17.05], [9.916, 0.468, 14.393], [5.713, 10.414, 19.146], [0.319, 7.886, 16.713], [3.03, 7.261, 15.521], [7.172, 8.49, 12.654], [4.281, 3.465, 15.021], [8.68, 3.92, 14.909], [9.64, 10.345, 10.945], [0.417, 4.198, 12.458], [9.214, 7.235, 13.506]]}, "run_times": ["melt and quench of 2 cells with the learned potential PET-MAD, 64 runs (160 atoms): 1,997 to 6,272 s each on 4 vCPUs (AMD EPYC, Intel Xeon).", "r²SCAN relaxation in VASP, 124 runs (160 atoms): 859 to 5,820 s each on 16 vCPUs (AMD EPYC, Intel Xeon).", "HSE06 single point in VASP, 4 runs (160 atoms): 1,174 to 1,704 s each on 16 vCPUs (AMD EPYC).", "r²SCAN relaxation in VASP, with no result as it passed its time limit: 24,004 s on 16 vCPUs (AMD EPYC)."]}